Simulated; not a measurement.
{"formula": "FeCo3", "space_group": "I4/mmm", "property": "relaxed structure and formation energy", "method": {"name": "r²SCAN", "program": "dft", "known_error": "On magnetic metals in our tests, it missed measured formation enthalpies by 0.08 eV per atom and volumes by 2% on average. Its competing phases and elements may have used one too. Put on one zero, their energies agreed within 0.13 meV per atom in nine of ten, but about one magnetic run in fifty ended in another state."}, "notes": ["A learned potential took the relaxation's first steps, and DFT finished it. No distortion of lower symmetry was looked for, except any that an order of spins or orbitals brings, so the crystal may be unstable against one.", "The hull is built from a list of measured and predicted phases of these elements, in the same method. Most of those were relaxed by a learned potential and then loosely by DFT, which in a few left the potential's cell as it was.", "In our tests the cohesive energies of 22 transition metals missed by 0.4 eV per atom on average, and a compound carries its elements' errors in proportion.", "The states at the Fermi level are averaged over about 0.1 eV.", "A label such as Co1 counts that element's sites, in the structure's order.", "The formation energy is relative to ferromagnetic bcc Fe and ferromagnetic fcc Co (lower in r²SCAN than its usual form).", "r²SCAN puts the magnetic metals Cr, Fe and Co too low in energy beside many of their compounds, so one that has been made can seem unstable, most of all where that element is among its competing phases. In our tests, the formation energies of CoSb, Co₂P, Zr₂Co, HfCo₂, FeGe, FeSi and Cr₃Si lay about 0.1 to 0.2 eV per atom above measured ones, but those of Pt's alloys with Cr or Fe (CrPt₃, FePt, FePt₃ and Fe₃Pt) lay about as far below.", "r²SCAN can give a metal moments that are too large, or that the real one lacks, and can choose the wrong order."], "values": {"formation_energy_eV_per_atom": -0.002, "energy_above_hull_meV_per_atom": 108, "cohesive_energy_eV_per_atom": 4.71, "band_gap_eV": 0.0, "states_at_fermi_level_per_eV_per_atom": 0.61, "unenhanced_sommerfeld_coefficient_mJ_per_K2_per_mol_of_atoms": 1.44, "density_g_per_cm3": 8.74, "volume_Å3_per_atom": 11.05, "magnetic_order": "ferromagnetic", "kind_of_order_is_decided_in_this_method": true, "net_moment_μB_per_formula_unit": 8.13, "dimensions_of_bonding": 3, "is_polar": false, "nearest_neighbours_Å": {"Co–Co": 2.5, "Fe–Co": 2.5}, "neighbours": {"Fe": "12 Co (8 at 2.50 and 4 at 2.51 Å) [cuboctahedron]", "Co1": "8 Co at 2.50 Å and 4 Fe at 2.51 Å [cuboctahedron]", "Co2": "4 Fe at 2.50 Å and 8 Co (4 at 2.50 and 4 at 2.51 Å) [cuboctahedron]"}, "shortest_distances_of_other_pairs_Å": {"Fe–Fe": 3.55}, "lowest_mixture_of_other_formulas": [{"formula": "Fe3Co4", "space_group": "I4/mmm", "share_of_atoms": 0.583, "formation_energy_eV_per_atom": -0.189, "structure_is_from": "Alexandria"}, {"formula": "Co", "share_of_atoms": 0.417}], "energy_above_that_mixture_meV_per_atom": 108}, "structure": {"cell": {"a": 3.549, "c": 7.016}, "sites": [["Fe", "2a", 0, 0, 0], ["Co", "2b", 0, 0, 0.5], ["Co", "4d", 0, 0.5, 0.25]], "relaxed_in": "r²SCAN", "before_relaxation": {"source": "a calculated one from the Alexandria database", "space_group": "I4/mmm", "cell": {"a": 3.533, "c": 7.109}, "sites": [["Fe", "2a", 0, 0, 0], ["Co", "2b", 0, 0, 0.5], ["Co", "4d", 0, 0.5, 0.25]]}}, "notes_on_the_results": {"notes": ["Another structure of this formula, one from the Materials Project in space group Pm-3m, lies 11 meV per atom below the crystal. That structure has a formation energy of −0.013 eV per atom and 11.1 Å³ per atom, and is listed with 4 atoms in its primitive cell. On its own mesh of k-points, that structure's gap is zero in r²SCAN.", "The relaxed crystal is itself among the listed phases, one built by analogy with a form of FeNi₃."]}, "run_times": {"relaxation_and_ground_state": ["The learned potential PET-OMat, first guess at the structure, which DFT may not use (4 atoms): 8 s on 4 vCPUs (Intel Xeon).", "r²SCAN single point, 12 runs: from 7 s (4 atoms, 972 k-points, light settings) to 33 s (8 atoms, 968 k-points, spin-polarised) on 4 vCPUs (AMD EPYC), summing to 3.4 min.", "r²SCAN single point, 4 runs (spin-polarised): from 9 s (8 atoms, 512 k-points, light settings) to 18 s (16 atoms, 500 k-points) on 16 vCPUs (AMD EPYC), summing to 50 s.", "r²SCAN relaxation (4 atoms, 864 k-points, spin-polarised, 7 steps): 20 s on 4 vCPUs (AMD EPYC).", "r²SCAN relaxation, 6 runs (spin-polarised): from 13 s (8 atoms, 432 k-points, 7 steps) to 67 s (16 atoms, 224 k-points, 18 steps) on 16 vCPUs (AMD EPYC), summing to 2.9 min.", "r²SCAN single point, 3 runs (4 atoms, 972 k-points, spin-polarised, light settings): 37 s to 1.9 min each on 4 vCPUs (AMD EPYC), summing to 4.3 min.", "r²SCAN single point with band energies (4 atoms, 4,800 k-points, bands at 399 k-points, spin-polarised): 12 s on 16 vCPUs (AMD EPYC).", "Together these used 95 vCPU-minutes."]}}